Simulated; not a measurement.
{"formula": "K3Be2Cl8", "space_group": "R-3m", "property": "magnetic ground state among collinear orders", "method": {"name": "r²SCAN+rVV10", "program": "dft", "known_error": "On oxides and halides that come out as metals without a U in our tests, it told rightly whether a magnet has a net moment or is an antiferromagnet in 25 of 44, and gave moments to 32 of 38 that have no magnetic order. Its competing phases and elements may have used any of our builds. Put on one zero, their energies agreed within 0.13 meV per atom in nine of ten, but about one magnetic run in fifty ended in another state."}, "notes": ["The moments are spins alone, and a site's is that within a sphere whose radius is about 0.4 of its atom's shortest bond.", "A label such as Cl1 counts that element's sites, in the structure's order.", "Without a U, r²SCAN+rVV10 can turn an insulating oxide or halide with moments into a metal.", "r²SCAN+rVV10 can give a metal moments that are too large, or that the real one lacks, and can choose the wrong order."], "caution": "Some of these results are doubtful; see the notes after them.", "values": {"magnetic_order": "ferromagnetic", "kind_of_order_is_decided_in_this_method": false, "net_moment_μB_per_formula_unit": 0.99, "magnetisation_T": 0.036, "site_moments_μB": {"Cl1": 0.09, "Cl2": 0.07}, "spin_polarisation_at_fermi_level_percent": -90, "list_of_orders": [{"order": "parallel spins", "energy_meV_per_magnetic_atom": 0}, {"order": "no moments", "energy_meV_per_magnetic_atom": 3.0}]}, "structure": {"cell": {"a": 6.632, "c": 25.176}, "sites": [["K", "3a", 0, 0, 0], ["K", "6c", 0, 0, 0.2067], ["Be", "6c", 0, 0, 0.4084], ["Cl", "6c", 0, 0, 0.3284], ["Cl", "18h", 0.1644, 0.8356, 0.5643]], "relaxed_in": "r²SCAN+rVV10", "starting_structure": "a calculated one from the Alexandria database"}, "ground_state": {"method": "r²SCAN+rVV10", "program": "dft", "energy_above_hull_meV_per_atom": 78}, "notes_on_the_results": {"notes": ["By their coarse meshes of k-points, the list's energies can be several meV off.", "The polarisation is averaged over about 0.1 eV, and is negative since it favours the minority spin.", "The magnetic order is undecided, since the lowest states are too close to rank with confidence. One of them has no moments, and the values are for another.", "No state is clearly lower than this one, of those found from eight collinear starts. The list's distances and energies, per Cl, are from rougher runs with fewer k-points, on the structure relaxed from parallel spins. With the full k-points, and relaxed only where that promised a gain, the best other state lies 2.8 meV per Cl higher. One rougher run, whose opposed spins are slight within the atomic spheres, ended 1.4 meV per Cl above parallel spins, and isn't counted among the other states.", "The majority spin has a gap of 6.53 eV, with the Fermi level within 0.05 eV of its lower edge."]}}